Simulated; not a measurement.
{"formula": "Cu2SiSeS2", "space_group": "Imm2", "property": "band gap", "method": {"name": "HSE06, without phonons or spin–orbit coupling, but for the values that name the coupling", "program": "dft", "known_error": "In our tests on 80 compounds of Cu or Ag, HSE06 missed the measured gap by 0.35 eV on average, and was usually too narrow."}, "notes": ["HSE06's band edges were sought on its k-mesh, at points where the ground state's bands lie at or near their edges, and where its own levels pointed to a narrower gap. So a place that symmetry doesn't fix is usually taken from those bands, and is only rough.", "Coordinates of k are in the reciprocal axes of the conventional cell."], "values": {"band_gap_eV": 1.27, "gap_type": "indirect", "valence_top_at": "Γ", "conduction_bottom_at": "near k = (0, 1, 0.2)", "least_direct_gap_eV": 1.34, "least_direct_gap_at": "zone-boundary point k = (0, 1, 0)", "band_gap_with_spin_orbit_eV": 1.26}, "structure": {"cell": {"a": 3.745, "b": 11.058, "c": 5.369}, "sites": [["Cu", "4d", 0, 0.3253, 0], ["Si", "2a", 0, 0, 0.0604], ["Se", "2b", 0, 0.5, 0.2856], ["S", "4d", 0, 0.1631, 0.2633]], "relaxed_in": "r²SCAN", "starting_structure": "a calculated one, made by putting other elements into a structure from the Materials Project or the Crystallography Open Database and relaxing it with the learned potential PET-OMat"}, "ground_state": {"method": "r²SCAN", "program": "dft", "energy_above_hull_meV_per_atom": 4, "band_gap_eV": 0.51, "magnetic_order": "none"}, "notes_on_the_results": {"notes": ["The gap with spin–orbit coupling is HSE06's, less the 0.01 eV that the coupling takes from the gap in r²SCAN on this structure."]}, "run_times": {"this_property": ["HSE06 single point with band energies (6 atoms, 135 k-points, bands at 1 k-point): 30 s on 16 vCPUs (AMD EPYC).", "r²SCAN+SOC single point with band energies (6 atoms, 128 k-points, with a search for the band edges): 40 s on 16 vCPUs (AMD EPYC).", "Together these used 19 vCPU-minutes.", "Of these, the runs added for a study of the band edges with spin–orbit coupling used 11 vCPU-minutes."]}}